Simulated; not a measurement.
{"fragment": "SiH3SiH2", "formula": "Si2H5", "covered_by": "Me-amd*, 4 in the cell, or 2.7 a nm²", "abbreviations": {"Me-amd": "N,N'-dimethylacetamidinate, C4H9N2"}, "face": "CoSi₂(111)", "about": "Part of a network of reactions for the thermal atomic layer deposition of CoSi2 on itself. The slab was cut from the crystal at rev-vdW-DF2's lattice (a = 5.349 Å), and is 10.7 Å thick, with its lowest 50% of atoms held and Si outermost. In rev-vdW-DF2 it had the lowest surface energy of 18 endings of 9 low-index faces that aren't polar, each in its smallest cell, at chemical potentials midway between those of the film's equilibria with its two neighbouring solids. In rev-vdW-DF2's tests of this slab with Cl, CO and an adatom, a finer k-mesh than the energies' moved an energy of adsorption by up to 0.02 eV (1.6%), a wider cell (where the site was the same) by 0.01 eV (1.2%), and more held layers by 0.09 eV (7.5%), where the percentages are of those energies' mean size.", "method": "Plane-wave PAW DFT in our DFT code. rev-vdW-DF2 made the structures and vibrations, from starts that learned potentials proposed, and r²SCAN+rVV10, optB88-vdW and RPBE are single points on those structures. optB88-vdW is close kin to rev-vdW-DF2, so their agreement shows little. RPBE has no dispersion, so it binds large fragments too weakly, to the slab and to each other. A star marks what is adsorbed. Energies are electronic, with no zero-point energy unless they say so. PET-MAD ran with D3 dispersion. The slab is Co48Si96, with its lowest 72 atoms held, in a cell of 1.49 nm² by 30 Å, with a dipole correction. Its k-mesh is 2×2 shifted for structures and 3×3 shifted for energies, which are extrapolated from a Gaussian smearing of 0.2 eV. Each energy had a search for lower electronic states. rev-vdW-DF2's also tested for a magnet, and the other methods have spin only where it found one. In a bond or a structure the slab's atoms are marked (s) and the layer's (l), and z is from the slab's highest atom under the layer alone. Atoms count as bonded within 1.22 times the sum of their covalent radii plus 0.1 Å, and hollows of different stacking aren't told apart. Wavenumbers are with the slab held still, so by the reduced mass the stretch of a bond to one of its atoms is too low, by up to about half where that atom is much the lighter. The layer is held still too, so the stretch of a heavy atom's bond to one of its light atoms can be several times too low. The layer's copies are spectators, and whatever the equation names is added to them. Every structure has that same count, which stay whole on the slab but are arranged anew, and its energy is taken against the layer alone, as its own search arranged it, which needn't be the lowest way. What is added can squeeze the spectators into the rest of a small cell, which can cost more than on a wide face at this coverage. Only a metal atom that is added, bare or in a complex, may bond to spectators, and not if one of its ligands is their like. Any other bond to one counts as another species, and so as another step. Whether such a layer would form, or last at a process's temperature, isn't tested here.", "the_layer_alone_in_rev-vdW-DF2": {"copies_by_their_bonds": {"N to 1 Co; N to 1 Si": 3, "N to 1 Co and 1 Si; N to 1 Si": 1}}, "known_errors": ["Against 9 binding energies of H, O and small molecules on Ru, Rh and Ir, derived from measurements, the mean absolute error was 0.33 eV (29% of the mean size) in rev-vdW-DF2, 0.49 (43%) in r²SCAN+rVV10, 0.33 (29%) in optB88-vdW and 0.29 (25%) in RPBE. In rev-vdW-DF2, all of them were too strong. RPBE's error is mostly that of NH₃ and two alkanes, which it binds too weakly or not at all. In rev-vdW-DF2, 7 differences between them of over 0.2 eV (0.61 on average) were 25% off, and 100% had the right sign. So rev-vdW-DF2 missed our pass mark (0.2 eV and 25%, with differences under 50% off and 85% right in sign). Trends between faces are barely tested. No measured case had a halogen, a precursor or a large ligand, or was on Mo or a compound.", "That check is of clean faces. Among spectators only two values were checked, water's binding among O on Ru and CO's barrier to burning among O on Rh (with 0.44 of a layer, against the measured 0.5), and the mean absolute error was 0.18 eV (20% of the mean size) in rev-vdW-DF2, 0.33 (37%) in r²SCAN+rVV10, 0.18 (21%) in optB88-vdW and 0.27 (30%) in RPBE. These are too few for a pass.", "A lower arrangement may exist. A fragment that is no step's reactant has seldom had such a start.", "Of 161 random states and tops on covered faces, a search twice as long from another seed found one lower by over 0.1 eV for 29 (18%), by 1.12 eV at most, and only a higher one for 25. It found one for 1 of the 2 that had none.", "In 14 random cases with no spin in the narrower cells, VASP's r²SCAN+rVV10 gave the saddles' heights over their two ends within 0.008 eV of this program's on average (1.0% of their mean size), and 0.04 eV at worst."], "search": "The learned potential PET-MAD relaxed 68 starts, and then 32 changes to the lowest. Some were set aside, as it bonded to a spectator (4 starts); it broke up (2 starts). Another learned potential relaxed the lowest again. DFT relaxed 4 of the proposed structures.", "reaction": "2 SiH4(g) → SiH3SiH2* + 1.5 H2(g)", "its_energy_eV": {"covered": {"rev-vdW-DF2": -0.6, "r²SCAN+rVV10": -0.5, "optB88-vdW": -0.7, "RPBE": 0.75, "range": "1.45 eV, 227% of their mean size (0.20 eV without RPBE)", "signs": "differ, but only by RPBE's"}, "clean": {"rev-vdW-DF2": -1.31, "r²SCAN+rVV10": -1.72, "optB88-vdW": -1.04, "RPBE": -0.53}}, "rise_from_the_clean_face_eV": {"rev-vdW-DF2": 0.71, "r²SCAN+rVV10": 1.23, "optB88-vdW": 0.35, "RPBE": 1.28, "range": "0.93 eV, 104% of their mean size (0.88 eV without RPBE)", "signs": "agree"}, "in_rev-vdW-DF2": {"bonded": "Si to 1 Co and 1 Si", "bonded_on_the_clean_face": "Si to 1 Co and 1 Si (×2); H to 1 Co and 1 Si", "bonds_to_the_slab_Å": {"Si1–Co(s)": [2.32], "Si1–Si(s)": [2.55]}, "own_bonds_Å": {"Si1–H2": 1.51, "Si1–H3": 1.51, "Si1–Si4": 2.37, "Si4–H5": 1.5, "Si4–H6": 1.52, "Si4–H7": 1.49}, "bader_charge_e": -0.17, "bader_charges_e": {"Si1": 1.41, "H2": -0.65, "H3": -0.63, "Si4": 1.71, "H5": -0.67, "H6": -0.67, "H7": -0.66}, "work_function_eV": {"the_layer_alone": 2.35, "with_it": 2.79}, "wavenumbers_cm-1": "78 94 130 143 224 282 402 419 467 498 703 720 830 896 903 917 2016 2025 2036 2137 2157", "to_the_nearest_spectators_Å": ["H5–H(l) 2.25", "H7–H(l) 2.37", "Si1–N(l) 3.06"], "structure_Å": "Si1 0.00 0.00 1.72; H2 -0.42 -1.32 2.32; H3 1.11 0.44 2.65; Si4 -1.56 1.32 2.92; H5 -1.23 2.78 2.93; H6 -1.39 0.88 4.36; H7 -3.02 1.22 2.63; Co(s) 0.58 -0.04 -0.53; Si(s) -1.69 -0.02 -0.20; H(l) 0.65 4.01 3.02; H(l) -4.65 0.48 4.18; N(l) 2.30 -2.00 1.90"}, "notes": ["Some of the clean face's values are from a cell of another width."], "notes_on_the_results": {"doubts": ["SiH3SiH2* on the clean face is 0.34 eV higher in rev-vdW-DF2 in the lowest pose found with no bond past the usual limit."]}, "run_times": ["a search for a fragment's layers with the learned potential PET-MAD (249 atoms): 7,604 s on 16 vCPUs (AMD EPYC).", "anneals by molecular dynamics, and relaxations with a learned potential, and not DFT (204 atoms): 134 s on one shared H100.", "relaxations with a learned potential, and not DFT, 2 runs (204 to 211 atoms): 2 to 5 s each on one shared H100.", "rev-vdW-DF2 relaxation of a slab in our DFT code, 9 runs (204 to 211 atoms): 276 to 1,022 s each on 16 vCPUs (AMD EPYC, Intel Xeon).", "rev-vdW-DF2 single point on a slab in our DFT code, with a search for lower electronic states, 3 runs (204 to 211 atoms): 443 to 492 s each on 32 vCPUs (Intel Xeon).", "a search for a fragment's poses with the learned potential PET-MAD (151 atoms): 400 s on 16 vCPUs (Intel Xeon).", "a search for a fragment's poses among spectators with the learned potential PET-MAD (211 atoms): 1,517 s on 16 vCPUs (Intel Xeon).", "r²SCAN+rVV10 single point on a slab in our DFT code, with a search for lower electronic states, 2 runs (204 to 211 atoms): 250 to 687 s each on 32 vCPUs (AMD EPYC, Intel Xeon).", "optB88-vdW single point on a slab in our DFT code, with a search for lower electronic states, 2 runs (204 to 211 atoms): 76 to 100 s each on 32 vCPUs (AMD EPYC, Intel Xeon).", "RPBE single point on a slab in our DFT code, with a search for lower electronic states, 2 runs (204 to 211 atoms): 106 to 142 s each on 32 vCPUs (Intel Xeon).", "rev-vdW-DF2 single point on a slab in our DFT code, with a search for lower electronic states (204 atoms): 116 s on 16 vCPUs (Intel Xeon).", "rev-vdW-DF2 force constants of an adsorbate by finite differences in our DFT code, 2 runs (211 atoms): 589 to 632 s each on 16 vCPUs (AMD EPYC, Intel Xeon)."]}